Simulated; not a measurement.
{"formula": "C14H14BrNO", "space_group": "P-1", "property": "electric field gradients and quadrupole couplings", "method": {"name": "r²SCAN+rVV10", "program": "dft", "known_error": "In our tests on 74 crystals, 83 quadrupole couplings of various elements lay typically 10% from the measured ones, and within 25% four times in five, though small ones can be far off."}, "notes": ["The gradients are for atoms at rest. Vzz is the tensor's principal value of largest size. A coupling is the size of eQVzz/h, for the isotope's tabulated quadrupole moment Q (Stone, IAEA, INDC(NDS)-0833, 2021). A site's number counts its element's sites in the structure's order.", "Our tests had no ²H, and no ¹⁴N in a molecule. Where water or a CH₃, NH₃ or NH₄ group turns, a measured coupling is an average, and can be far smaller.", "The remaining notes are on the crystal's structure and ground state.", "In a crystal of molecules, the gap in r²SCAN+rVV10 was typically 35 to 45% narrower than by G₀W₀ in our tests."], "caution": "Some of these results are doubtful; see the notes after them.", "structure": {"cell": {"a": 7.983, "b": 8.804, "c": 9.576, "alpha": 66.94, "beta": 74.68, "gamma": 79.09}, "sites": [["C", "2i", 0.0035, 0.2121, 0.1713], ["C", "2i", -0.0071, 0.5986, 0.7041], ["C", "2i", 0.0608, 0.3494, 0.167], ["C", "2i", 0.1004, 0.691, 0.5738], ["C", "2i", 0.1573, 1.0215, 0.6956], ["C", "2i", 0.1598, 0.8365, 0.566], ["C", "2i", 0.2589, 0.1248, 0.5648], ["C", "2i", 0.2669, 0.9357, 0.4347], ["C", "2i", 0.3014, 0.2763, 0.5609], ["C", "2i", 0.319, 0.0804, 0.4293], ["C", "2i", 0.4007, 0.3754, 0.429], ["C", "2i", 0.428, 0.1843, 0.2973], ["C", "2i", 0.4706, 0.3286, 0.2965], ["C", "2i", 0.4118, 0.5607, 0.8383], ["H", "2i", 0.054, 0.5124, 0.2891], ["H", "2i", 0.0394, 0.1665, 0.0769], ["H", "2i", 0.1093, 1.0478, 0.8013], ["H", "2i", 0.1498, 0.4169, 0.0633], ["H", "2i", 0.1421, 0.6602, 0.4699], ["H", "2i", 0.2558, 0.3079, 0.6642], ["H", "2i", 0.3059, 0.8979, 0.3346], ["H", "2i", 0.3232, 0.0646, 0.9707], ["H", "2i", 0.3156, 0.5225, 0.799], ["H", "2i", 0.4311, 0.4936, 0.4219], ["H", "2i", 0.3458, 0.6205, 0.9213], ["H", "2i", 0.4668, 0.1852, 0.901], ["H", "2i", 0.4776, 0.1482, 0.1965], ["H", "2i", 0.5129, 0.5538, 0.1034], ["O", "2i", 0.3433, 0.1805, 0.9109], ["N", "2i", 0.1067, 0.8821, 0.6971], ["Br", "2i", 0.2254, 0.8013, 0.1182]], "relaxed_in": "r²SCAN+rVV10", "starting_structure": "a measured one from the Crystallography Open Database"}, "values": {"sites": {"C1": {"Vzz_1e21_V_per_m2": -3.59, "asymmetry": 0.01}, "C2": {"Vzz_1e21_V_per_m2": 3.61, "asymmetry": 0.2}, "C3": {"Vzz_1e21_V_per_m2": 3.13, "asymmetry": 0.12}, "C4": {"Vzz_1e21_V_per_m2": 2.82, "asymmetry": 0.52}, "C5": {"Vzz_1e21_V_per_m2": -3.41, "asymmetry": 0.37}, "C6": {"Vzz_1e21_V_per_m2": -3.2, "asymmetry": 0.09}, "C7": {"Vzz_1e21_V_per_m2": 2.68, "asymmetry": 0.15}, "C8": {"Vzz_1e21_V_per_m2": 2.86, "asymmetry": 0.26}, "C9": {"Vzz_1e21_V_per_m2": 3.21, "asymmetry": 0.38}, "C10": {"Vzz_1e21_V_per_m2": 3.27, "asymmetry": 0.18}, "C11": {"Vzz_1e21_V_per_m2": 3.08, "asymmetry": 0.27}, "C12": {"Vzz_1e21_V_per_m2": 2.45, "asymmetry": 0.33}, "C13": {"Vzz_1e21_V_per_m2": 3.78, "asymmetry": 0.19}, "C14": {"Vzz_1e21_V_per_m2": 0.93, "asymmetry": 0.56}, "H1": {"Vzz_1e21_V_per_m2": 2.74, "asymmetry": 0.05, "isotope": "2H", "quadrupole_coupling_size_MHz": 0.189, "highest_NQR_line_MHz": 0.144}, "H2": {"Vzz_1e21_V_per_m2": 2.8, "asymmetry": 0.12, "isotope": "2H", "quadrupole_coupling_size_MHz": 0.194, "highest_NQR_line_MHz": 0.151}, "H3": {"Vzz_1e21_V_per_m2": 2.73, "asymmetry": 0.13, "isotope": "2H", "quadrupole_coupling_size_MHz": 0.189, "highest_NQR_line_MHz": 0.148}, "H4": {"Vzz_1e21_V_per_m2": 2.89, "asymmetry": 0.05, "isotope": "2H", "quadrupole_coupling_size_MHz": 0.2, "highest_NQR_line_MHz": 0.152}, "H5": {"Vzz_1e21_V_per_m2": 2.77, "asymmetry": 0.07, "isotope": "2H", "quadrupole_coupling_size_MHz": 0.191, "highest_NQR_line_MHz": 0.147}, "H6": {"Vzz_1e21_V_per_m2": 2.79, "asymmetry": 0.08, "isotope": "2H", "quadrupole_coupling_size_MHz": 0.193, "highest_NQR_line_MHz": 0.149}, "H7": {"Vzz_1e21_V_per_m2": 2.7, "asymmetry": 0.08, "isotope": "2H", "quadrupole_coupling_size_MHz": 0.186, "highest_NQR_line_MHz": 0.144}, "H8": {"Vzz_1e21_V_per_m2": 3.82, "asymmetry": 0.13, "isotope": "2H", "quadrupole_coupling_size_MHz": 0.264, "highest_NQR_line_MHz": 0.207}, "H9": {"Vzz_1e21_V_per_m2": 2.77, "asymmetry": 0.05, "isotope": "2H", "quadrupole_coupling_size_MHz": 0.192, "highest_NQR_line_MHz": 0.146}, "H10": {"Vzz_1e21_V_per_m2": 2.85, "asymmetry": 0.06, "isotope": "2H", "quadrupole_coupling_size_MHz": 0.197, "highest_NQR_line_MHz": 0.15}, "H11": {"Vzz_1e21_V_per_m2": 2.68, "asymmetry": 0.04, "isotope": "2H", "quadrupole_coupling_size_MHz": 0.185, "highest_NQR_line_MHz": 0.141}, "H12": {"Vzz_1e21_V_per_m2": 3.92, "asymmetry": 0.13, "isotope": "2H", "quadrupole_coupling_size_MHz": 0.271, "highest_NQR_line_MHz": 0.211}, "H13": {"Vzz_1e21_V_per_m2": 2.79, "asymmetry": 0.08, "isotope": "2H", "quadrupole_coupling_size_MHz": 0.193, "highest_NQR_line_MHz": 0.148}, "H14": {"Vzz_1e21_V_per_m2": 2.71, "asymmetry": 0.02, "isotope": "2H", "quadrupole_coupling_size_MHz": 0.187, "highest_NQR_line_MHz": 0.141}, "O": {"Vzz_1e21_V_per_m2": -14.8, "asymmetry": 0.79, "isotope": "17O", "quadrupole_coupling_size_MHz": 9.14, "highest_NQR_line_MHz": 2.5}, "N": {"Vzz_1e21_V_per_m2": -2.22, "asymmetry": 0.28, "isotope": "14N", "quadrupole_coupling_size_MHz": 1.1, "highest_NQR_line_MHz": 0.901}, "Br": {"Vzz_1e21_V_per_m2": -3.64, "asymmetry": 0.94, "Vzz_axis": "at 79° to the line to its nearest atom, an H", "isotope": "79Br", "quadrupole_coupling_size_MHz": 27.2, "highest_NQR_line_MHz": 15.4}}}, "ground_state": {"method": "r²SCAN+rVV10", "program": "dft", "energy_above_hull_meV_per_atom": 166, "magnetic_order": "none"}, "notes_on_the_results": {"notes": ["By Löwdin's projections, Br's p orbital along the axis of Vzz holds 1.92 electrons, and the two across it 1.89 each on average. These counts move charge from anions to cations, so they compare only between sites with like neighbours, and to about 0.03 electron. In our tests an imbalance of under 0.2 electron followed the gradient poorly.", "Where the asymmetry is near 1, Vzz's sign and axis say little.", "The remaining notes are on the crystal's structure and ground state.", "The crystal's relaxation moved far from the starting structure.", "Its volume ends 7% smaller and its cell's b ends 8% shorter than in the measured structure from which it began. The calculation leaves out thermal and zero-point expansion."]}, "run_times": {"this_property": ["r²SCAN+rVV10 single point with electric field gradients (62 atoms, 72 k-points): 23 s on 16 vCPUs (AMD EPYC).", "r²SCAN+rVV10 single point (62 atoms, 72 k-points): 42 s on 16 vCPUs (AMD EPYC).", "Together these used 17 vCPU-minutes."]}}